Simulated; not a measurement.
{"formula": "Cu3PSe4", "space_group": "I-42m", "property": "relaxed structure and formation energy", "method": {"name": "r²SCAN", "program": "dft", "known_error": "On compounds other than oxides and halides in our tests, it missed measured formation enthalpies by 0.06 eV per atom and volumes by 1.6% on average. Its competing phases and elements may have used any of our builds. Put on one zero, their energies agreed within 0.13 meV per atom in nine of ten, but about one magnetic run in fifty ended in another state."}, "notes": ["A learned potential took the relaxation's first steps, and DFT finished it. No distortion of lower symmetry was looked for, except any that an order of spins or orbitals brings, so the crystal may be unstable against one.", "The hull is built from a list of measured and predicted phases of these elements, in the same method. Most of those were relaxed by a learned potential and then loosely by DFT, which in a few left the potential's cell as it was.", "In our tests the cohesive energies of 22 transition metals missed by 0.4 eV per atom on average, and a compound carries its elements' errors in proportion.", "A label such as Cu1 counts that element's sites, in the structure's order.", "The formation energy is relative to fcc Cu, black P (measured enthalpies usually start from red P or else from white P, which lies higher) and trigonal Se.", "r²SCAN puts Cu's and Ag's filled d levels too high, so such a compound's gap is typically 0.6 to 1.1 eV too narrow, and can close."], "caution": "Some of these results are doubtful; see the notes after them.", "structure": {"cell": {"a": 5.497, "c": 10.826}, "sites": [["Cu", "2a", 0, 0, 0], ["Cu", "4d", 0, 0.5, 0.25], ["P", "2b", 0, 0, 0.5], ["Se", "8i", 0.239, 0.239, 0.3767]], "relaxed_in": "r²SCAN", "before_relaxation": {"source": "a calculated one from the Open Quantum Materials Database", "space_group": "I-42m", "cell": {"a": 5.545, "c": 10.96}, "sites": [["Cu", "2a", 0, 0, 0], ["Cu", "4d", 0, 0.5, 0.25], ["P", "2b", 0, 0, 0.5], ["Se", "8i", 0.241, 0.241, 0.3766]]}}, "values": {"formation_energy_eV_per_atom": -0.202, "energy_above_hull_meV_per_atom": 0, "cohesive_energy_eV_per_atom": 3.35, "band_gap_eV": 0.28, "gap_is_direct": true, "least_direct_gap_eV": 0.28, "density_g_per_cm3": 5.46, "volume_Å3_per_atom": 20.45, "magnetic_order": "none", "dimensions_of_bonding": 3, "is_polar": false, "nearest_neighbours_Å": {"P–Se": 2.29, "Cu–Se": 2.38}, "neighbours": {"Cu1": "4 Se at 2.43 Å [CuSe₄ tetrahedron]", "Cu2": "4 Se at 2.38 Å [CuSe₄ tetrahedron]", "P": "4 Se at 2.29 Å", "Se": "1 P at 2.29 Å and 3 Cu (2 at 2.38 and 1 at 2.43 Å)"}, "shortest_distances_of_other_pairs_Å": {"Cu–Cu": 3.86}, "lowest_mixture_of_other_formulas": [{"formula": "Cu2PSe4", "space_group": "I-42m", "share_of_atoms": 0.438, "formation_energy_eV_per_atom": -0.176, "structure_is_from": "OQMD"}, {"formula": "CuSe", "space_group": "P-3m1", "share_of_atoms": 0.333, "formation_energy_eV_per_atom": -0.203, "structure_is_from": "our own calculations"}, {"formula": "Cu4P3Se4", "space_group": "P-1", "share_of_atoms": 0.229, "formation_energy_eV_per_atom": -0.189, "structure_is_from": "OQMD"}], "energy_above_that_mixture_meV_per_atom": -14}, "measured": ["Measured on Cu3PSe4 (Pmn21): band gap 1.35 eV (optical band gap).", "Measured on Cu3PSe4 (Pmn21): band gap 1.4 eV (powder, 295 K, diffuse reflectance).", "Measured on Cu3PSe4 (Pmn21): optical gap 1.4 eV (at room temperature, by diffuse reflectance, on a powder).", "Measured on Cu3PSe4 (Pmn21): volume 20.39 Å³/atom (diffraction).", "Measured on Cu3PSe4 (Pmn21): volume 20.45 Å³/atom (diffraction)."], "notes_on_the_results": {"notes": ["With a gap as narrow as this crystal's, r²SCAN can put the wrong valley lowest, as it does in Ge.", "Through its 4 Se, each Cu shares corners with 8 Cu (Cu–Se–Cu 107 to 109°) and 4 P. Through its 4 Se, P shares corners with 12 Cu.", "Another structure of this formula, a measured one (COD 1531879) in space group Pmn2_1, lies 4 meV per atom below the crystal, which counts as a tie, and has nearly the same volume.", "The relaxed crystal is itself among the listed phases, one built by analogy with a form of Cu₃AsSe₄.", "No moments survive from a start with parallel spins.", "The band gap is direct, at Γ. The conduction bands are as low at the zone-boundary point k = (0.5, 0.5, 0), to within 0.01 eV. Here k is in the reciprocal axes of the conventional cell."]}, "run_times": {"relaxation_and_ground_state": ["The learned potential PET-MAD, first guess at the structure, which DFT may not use (8 atoms): 13 s on 4 vCPUs (AMD EPYC).", "r²SCAN single point, 5 runs (8 atoms): from 6 s (75 k-points, light settings) to 15 s (256 k-points) on 4 vCPUs (AMD EPYC), summing to 51 s.", "r²SCAN relaxation (8 atoms, 147 k-points, 4 steps): 9 s on 4 vCPUs (AMD EPYC).", "r²SCAN single point with band energies, 3 runs (8 atoms, 147 k-points): from 8 s (bands at 3 k-points) to 17 s (bands at 90 k-points) on 4 vCPUs (AMD EPYC), summing to 34 s.", "Together these used 7.1 vCPU-minutes."]}}